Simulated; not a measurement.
{"formula": "RbLiSe", "space_group": "P4/nmm", "property": "spin–orbit splittings at the band edges", "method": {"name": "r²SCAN with spin–orbit coupling", "program": "dft", "known_error": "In our tests on 11 semiconductors with no atom heavier than tellurium, r²SCAN's split-off energies were typically 5% under the measured ones (in Carrier and Wei, arXiv:cond-mat/0403409), while its gaps are usually too narrow, and its spin splittings have had only one test against measurement (Sakano et al., arXiv:1205.3005)."}, "notes": ["The bands, and so the gap, were made self-consistent with spin–orbit coupling, with no atom moved.", "The crystal has an inversion, which with time reversal keeps every level twofold, so no band's spins are split.", "The remaining notes are on the crystal's structure and ground state.", "The gap in r²SCAN+rVV10 is typically 20 to 30% too narrow, by our tests."], "caution": "The crystal's structure or ground state is in some doubt; see the notes after the results.", "structure": {"origin_choice": 2, "cell": {"a": 4.577, "c": 7.442}, "sites": [["Rb", "2c", 0.25, 0.25, 0.3417], ["Li", "2a", 0.75, 0.25, 0], ["Se", "2c", 0.25, 0.25, 0.8187]], "relaxed_in": "r²SCAN+rVV10", "starting_structure": "a calculated one from the Materials Project"}, "values": {"r²SCAN_gap_without_the_coupling_eV": 3.05, "r²SCAN_gap_with_the_coupling_eV": 2.93, "valence_top_at": "Z", "conduction_bottom_at": "Γ", "valence_spin_splitting_meV": 0, "valence_spin_splitting_coefficient_α_eV_Å": 0, "conduction_spin_splitting_meV": 0, "conduction_spin_splitting_coefficient_α_eV_Å": 0}, "ground_state": {"method": "r²SCAN+rVV10", "program": "dft", "energy_above_hull_meV_per_atom": 0, "magnetic_order": "none"}, "notes_on_the_results": {"notes": ["Without the coupling, neither edge is a threefold level that lies clear of the other bands, so no split-off energy is given.", "The remaining notes are on the crystal's structure and ground state.", "Learned potentials relaxed some other structures of this formula and put them higher, and DFT didn't calculate them, so one may still be lower."]}, "run_times": {"this_property": ["r²SCAN single point, 2 runs (6 atoms): 4 s (256 k-points) and 5 s (75 k-points) on 4 vCPUs (AMD EPYC).", "r²SCAN single point with band energies, 2 runs (6 atoms, 75 k-points): 4 s (bands at 11 k-points) and 5 s (bands at 63 k-points) on 4 vCPUs (AMD EPYC).", "r²SCAN+SOC single point with band energies (6 atoms, 75 k-points, with a search for the band edges over many further k-points): 5 s on 16 vCPUs (AMD EPYC).", "Together these used 2.5 vCPU-minutes."]}}